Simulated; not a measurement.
{"formula": "K3NaTe2O8", "space_group": "P-3m1", "property": "effective masses", "method": {"name": "r²SCAN without spin–orbit coupling or phonons, as the bare bands' conductivity masses, averaged over each edge's carriers at 300 K", "program": "The DFT code and BoltzTraP2 26.3.1", "known_error": "We have no test on bands as narrow as its holes', whose masses depend strongly on the functional, and whose real carriers often hop as small polarons, while in our tests the electrons' masses of 12 semiconductors were 8% off HSE06's."}, "notes": ["A carrier's mass is the harmonic mean over directions.", "The distance to the next band is the least at one k-point, among the states within 0.1 eV of the edge.", "Values are capped at 50 mₑ. A heavier mass is only rough, and the interpolation's noise can make it far too light.", "The remaining notes are on the crystal's structure and ground state.", "The gap in r²SCAN is typically 20 to 30% too narrow, by our tests."], "values": {"electron_mass_mₑ": 0.6, "electron_masses_by_direction_mₑ": {"in the ab plane": 0.59, "along c": 0.6}, "electron_density_of_states_mass_mₑ": 0.58, "effective_density_of_conduction_states_at_300_K_per_cm3": 1.1e+19, "conduction_bottom_at": "Γ", "distance_to_the_next_conduction_band_eV": 1.09, "hole_mass_mₑ": 4.0, "hole_masses_by_direction_mₑ": {"in the ab plane": 2.7, "along c": "over 50"}, "hole_density_of_states_mass_mₑ": 5.5, "effective_density_of_valence_states_at_300_K_per_cm3": 3.2e+20, "valence_top_at": "Γ", "distance_to_the_next_valence_band_eV": 0.05}, "structure": {"cell": {"a": 6.04, "c": 7.685}, "sites": [["K", "1a", 0, 0, 0], ["K", "2d", "1/3", "2/3", 0.3512], ["Na", "1b", 0, 0, 0.5], ["Te", "2d", "1/3", "2/3", 0.7898], ["O", "2d", "1/3", "2/3", 0.0251], ["O", "6i", 0.1722, 0.8278, 0.6997]], "relaxed_in": "r²SCAN", "starting_structure": "a calculated one, made by putting other elements into a structure from the Materials Project or the Crystallography Open Database and relaxing it with the learned potential PET-OMat"}, "ground_state": {"method": "r²SCAN", "program": "dft", "energy_above_hull_meV_per_atom": 50, "magnetic_order": "none"}, "notes_on_the_results": {"notes": ["Holes, whose edge lies at Γ: 2.70 mₑ in the ab plane and 200 along c, with a harmonic mean of 4.02. Their density-of-states mass, with all bands and valleys, is 5.46 mₑ. At the edge's own wavevector, the next band lies 0.09 eV lower. Among the states within 0.1 eV of the edge, that vertical distance falls to about 0.05 eV."]}, "run_times": {"this_property": ["r²SCAN single point with band energies (14 atoms, 36 k-points, bands at 38 k-points): 15 s on 4 vCPUs (Intel Xeon).", "r²SCAN single point with band energies, 4 runs (14 atoms, 36 k-points): from 10 s (bands at 68 k-points) to 16 s (bands at 204 k-points) on 16 vCPUs, summing to 52 s.", "BoltzTraP2, band interpolation and Boltzmann transport (14 atoms, 9 bands, 286 irreducible k-points): 4 s on 4 vCPUs (AMD EPYC).", "Together these used 15 vCPU-minutes."]}}